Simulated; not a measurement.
{"film": "amorphous silicon oxycarbide with 9% C and no H", "guest": "Ti", "charge": "0", "method": "Plane-wave PAW DFT in our DFT code, at Γ, in fixed periodic cells with one added atom of the guest. Many starts were proposed by a learned potential, and r²SCAN found every structure here, with a cutoff of 330 eV, coarse grids and a held total spin. Energies are single points at those structures, with a free spin and the program's search for lower electronic states, in r²SCAN, r²SCAN+rVV10 and PBEsol at 570 eV, and in HSE06 and DD-PBE0 at 510 eV. (The cutoffs are smooth, and the program's warnings quote their upper ends, 10% higher.) Another method may prefer another site, spin or path than r²SCAN's. DD-PBE0 is PBE0 with 1/ε∞ of exact exchange, here 0.39. A full shell with a wide gap was tested for a magnetic state only in r²SCAN. There is no spin–orbit coupling, and no thermal or zero-point term. A cell's highest filled and lowest empty Kohn–Sham levels are given where they lie at the guest, shifted for its images, which can put them outside the gap.", "cells": "The film is modelled by 5 periodic cells, with no surface, which were chosen from 12 for a low energy and a wide gap. Each was built from chosen groups, with no dangling bond, by Wooten, Winer and Weaire's bond switching on our own rough springs, at a chosen 2.3 g/cm³, so its chemistry is assumed, and a deposited film has more defects. The learned potential PET-MAD-S 1.6 then relaxed each, with or without a brief anneal, and kept whichever of 50 or more local disturbances lowered it, and r²SCAN+rVV10 relaxed it to zero stress. This record uses 3 of them.", "check_against_measurements": "This film and charge haven't been checked. In the method's main check, which it missed, singly charged ions' barriers in SiO₂ and As₂Se₃ were about a quarter too low. Six looser comparisons were from 56% too low to 31% too high, and four disputed or doubtful measurements were missed by factors of 2 to 9.", "known_errors": "Cells' barriers scatter by a median 21% of their mean. A missed chain leaves a barrier too high, and a missed site too low. Searched twice as hard from another seed, 11 barriers under 2.8 eV moved by a mean of 7% (37% at worst). Higher ones are usually too high: 11 moved by a mean of 12% (39% at worst), mostly downwards. The RPA, at r²SCAN's structures, differed from 113 full shells' barriers by a mean of 4%, and VASP's r²SCAN from 14 barriers by 1%. In cells four times as large, 9 barriers at charge +1 moved by a mean of 1.4%, and 3 other saddles weren't found again. Real films have rarer and deeper traps, and other defects, than a few small cells do.", "film_alone": {"atoms_in_a_cell": {"Si": 42, "C": 10, "O": 64}, "density_g_per_cm3": 2.38, "r²SCAN_permittivity_at_Γ_as_a_median_of_three_cells": {"static": 4.67, "optical": 2.57}, "gap_at_Γ_eV": {"r²SCAN": 5.34, "r²SCAN+rVV10": 5.29, "PBEsol": 4.69, "HSE06": 6.15, "DD-PBE0": 8.11}}, "definitions": "A cell's barrier is the highest top on the lowest chain of hops found that takes the guest from its lowest site to a site at least 10 Å away, and counts from the lowest site. The search, in r²SCAN, pulled the guest from the low sites in many directions, ran elastic bands between some of them, converged the saddles that mattered, and relaxed to both sides of each. The other methods were run only at the first site and r²SCAN's one or two highest tops, so they can miss their own highest. It's that atom's own barrier, with no field and no other defect. The charge is the whole cell's, and the barrier has no correction for its images. The film's strain energy is that of its atoms as they stand, with the guest taken away, over the untouched film. Its lasting change compares the last site with the first, each emptied and relaxed. Two of the film's atoms count as bonded up to 0.33 Å over their covalent radii's sum, unless both are Si, Ge, B or P and they share two or more N, O or C neighbours. A bond is listed as broken or made only if their distance also changes by over 0.5 Å, and a metal's contacts with metals, Si or Ge aren't listed.", "this_charge's_mean_energy_over_the_stablest_at_mid-gap_eV": {"r²SCAN": 0.0, "HSE06": 0.04}, "mean_barrier_eV": {"r²SCAN": 3.33, "r²SCAN+rVV10": 3.35, "PBEsol": 3.39, "HSE06": 3.44, "DD-PBE0": 3.42}, "methods_spread_percent_of_r²SCAN's": 3, "methods_agree_on_the_cells'_order": false, "rates": {"about": "log₁₀ of the rate a second of such a move, from each method's mean barrier, with an assumed prefactor of 10¹³ a second, no field, and the film and the charge unchanged. An error of 0.2 eV is 1.5 powers of ten at 400 °C.", "100 °C": {"r²SCAN": -32.0, "r²SCAN+rVV10": -32.2, "PBEsol": -32.8, "HSE06": -33.5, "DD-PBE0": -33.2, "r²SCAN's_slowest_and_fastest_cells": [-37.7, -26.1]}, "400 °C": {"r²SCAN": -11.9, "r²SCAN+rVV10": -12.1, "PBEsol": -12.4, "HSE06": -12.8, "DD-PBE0": -12.6, "r²SCAN's_slowest_and_fastest_cells": [-15.1, -8.6]}}, "by_cell": {"cell 1": {"search": "10 paths that a learned potential proposed, 709 pulls (73 of them drawing together atoms of the film that had lost a bond) and 21 bands met 244 sites and 64 converged saddles, in 23,811 force calls, of which the last 7,480 gained little or nothing.", "barrier_eV": {"r²SCAN": 3.33, "r²SCAN+rVV10": 3.29, "PBEsol": 3.59, "HSE06": 3.5, "DD-PBE0": 3.73}, "r²SCAN": {"lowest_site": {"film's_bonds_changed": {"broken": {"Si–O": 2}, "made": {"Si–Si": 1}}, "neighbours_Å": "O 1.85, O 1.85, O 2.14", "guest's_Bader_charge_e": 1.47, "cell's_moment_μB": 2.0, "guest's_Hirshfeld_moment_μB": 1.73, "highest_filled_level": {"over_the_film's_valence_edge_eV": 3.79, "share_on_the_guest": 0.84}, "lowest_empty_level": {"over_the_film's_valence_edge_eV": 5.34, "share_on_the_guest": 0.74}, "film's_strain_energy_eV": 7.3, "atoms_within_3.6_Å_of_the_guest_xyz": "O -1.34 -0.82 0.98; O 1.55 0.28 0.97; O -1.31 1.11 -1.28; Si -1.71 2.56 -0.51; Si 2.02 0.00 2.48; O -0.31 3.21 -0.02; Si -2.09 -0.77 2.39; Si -2.16 0.33 -2.48; O -2.53 2.04 0.77"}, "highest_top": {"distance_from_the_lowest_site_Å": 9.8, "film's_bonds_changed_since_then": {"broken": {"Si–Si": 1}, "made": {"Si–O": 2}}, "neighbours_Å": "O 2.39, Si 2.46, O 2.48, O 2.59, O 2.81", "guest's_Bader_charge_e": 1.1, "cell's_moment_μB": 2.0, "guest's_Hirshfeld_moment_μB": 2.05, "highest_filled_level": {"over_the_film's_valence_edge_eV": 3.23, "share_on_the_guest": 0.83}, "lowest_empty_level": {"over_the_film's_valence_edge_eV": 4.85, "share_on_the_guest": 0.67}, "film's_strain_energy_eV": 3.03, "atoms_within_3.6_Å_of_the_guest_xyz": "O -1.41 -1.69 0.91; Si 1.78 0.23 -1.68; O 1.39 1.79 -1.01; O -1.95 -0.99 -1.38; O 2.81 -0.11 -0.13; O 0.60 0.30 -2.98; Si -2.26 -2.24 -0.40; Si -0.97 -2.59 2.24; O -0.07 -1.67 3.19"}, "hops": [{"top_eV": 3.31, "neighbours_at_the_top_Å": "O 2.21, O 2.25, O 2.77, O 2.84", "next_site_eV": 0.24, "neighbours_there_Å": "O 1.88, O 2.31, O 2.35, Si 2.62", "guest_moves_Å": 0.8, "film's_largest_move_Å": 2.4, "lesser_sites_passed": 1}, {"top_eV": 1.74, "neighbours_at_the_top_Å": "O 1.96, O 2.24, O 2.38, Si 2.39, O 2.58", "next_site_eV": 1.49, "neighbours_there_Å": "O 2.05, O 2.14, O 2.18, O 2.20, O 2.47", "guest_moves_Å": 3.7, "film's_largest_move_Å": 0.8, "lesser_sites_passed": 1}, {"top_eV": 2.4, "top_is": "the highest point of a pull or a band, as no saddle converged", "neighbours_at_the_top_Å": "O 2.04, O 2.07, O 2.17, O 2.37, O 2.42", "next_site_eV": 1.74, "neighbours_there_Å": "O 2.03, O 2.05, O 2.23, O 2.29, O 2.32", "guest_moves_Å": 2.3, "film's_largest_move_Å": 0.9}, {"top_eV": 2.99, "top_is": "the highest point of a pull or a band, as no saddle converged", "neighbours_at_the_top_Å": "O 2.09, O 2.31, O 2.35, O 2.35, O 2.37, O 2.65", "next_site_eV": 2.68, "neighbours_there_Å": "O 2.04, O 2.29, O 2.29, O 2.33, O 2.38, O 2.70", "guest_moves_Å": 1.9, "film's_largest_move_Å": 1.0, "lesser_sites_passed": 2}, {"top_eV": 2.93, "neighbours_at_the_top_Å": "O 2.06, O 2.29, O 2.40, O 2.42, O 2.43, O 2.50", "next_site_eV": 2.1, "neighbours_there_Å": "O 1.93, O 2.23, O 2.41, Si 2.44, O 2.56", "guest_moves_Å": 2.4, "film's_largest_move_Å": 0.6, "lesser_sites_passed": 1}, {"top_eV": 3.33, "neighbours_at_the_top_Å": "O 2.39, Si 2.46, O 2.48, O 2.59, O 2.81", "next_site_eV": 1.9, "neighbours_there_Å": "O 1.91, O 2.41, Si 2.47, O 2.49, O 2.60", "guest_moves_Å": 2.8, "film's_largest_move_Å": 1.0}], "film's_bonds_changed_at_the_end": {"broken": {"Si–Si": 1, "Si–O": 1}, "made": {"Si–O": 2}}, "lasting_change_in_the_film_eV": 0.0}}, "cell 2": {"search": "8 paths that a learned potential proposed, 840 pulls (302 of them drawing together atoms of the film that had lost a bond) and 17 bands met 367 sites and 76 converged saddles, in 32,143 force calls, of which the last 2,661 gained little or nothing.", "barrier_eV": {"r²SCAN": 3.75, "r²SCAN+rVV10": 3.76, "PBEsol": 3.6, "HSE06": 3.81, "DD-PBE0": 3.38}, "r²SCAN": {"lowest_site": {"film's_bonds_changed": {"broken": {"Si–O": 4, "Si–C": 2}, "made": {"Si–Si": 1, "Si–O": 2}}, "neighbours_Å": "O 1.78, O 1.80, O 2.11, C 2.33, Si 2.52", "guest's_Bader_charge_e": 1.85, "cell's_moment_μB": 0, "highest_filled_level": {"over_the_film's_valence_edge_eV": 1.51, "share_on_the_guest": 0.35}, "lowest_empty_level": {"over_the_film's_valence_edge_eV": 3.78, "share_on_the_guest": 0.67}, "film's_strain_energy_eV": 7.96, "atoms_within_3.6_Å_of_the_guest_xyz": "O -1.46 -0.83 -0.59; O -0.71 1.59 0.46; O 1.84 -0.14 1.02; C 1.67 -0.62 -1.51; Si -0.89 -0.83 2.21; Si 2.52 0.47 -0.40; O 1.97 1.98 -0.46; Si -2.15 1.50 1.21; Si -1.49 -1.74 -1.94; Si 0.88 -0.01 -3.02; O -1.98 0.42 2.45; O 0.49 -0.80 3.18; Si 2.00 -0.58 2.61; O -3.23 0.97 0.10; O -0.45 -2.95 -1.59; C -1.01 -0.46 -3.26"}, "highest_top": {"distance_from_the_lowest_site_Å": 8.5, "film's_bonds_changed_since_then": {"broken": {"Si–O": 2}, "made": {"Si–O": 2, "Si–C": 1}}, "neighbours_Å": "O 1.74, O 1.84, O 2.43, Si 2.46, O 2.71", "guest's_Bader_charge_e": 1.85, "cell's_moment_μB": 0.0, "guest's_Hirshfeld_moment_μB": 0.47, "lowest_empty_level": {"over_the_film's_valence_edge_eV": 1.79, "share_on_the_guest": 0.45}, "film's_strain_energy_eV": 10.66, "atoms_within_3.6_Å_of_the_guest_xyz": "O 0.21 -1.66 0.48; O -1.11 1.44 0.25; O -1.00 0.66 -2.12; Si 0.37 0.43 2.40; Si -1.01 2.10 -1.23; O -1.07 -0.48 2.44; O 0.47 2.82 -1.35; Si 0.56 -2.90 1.50"}, "hops": [{"top_eV": 2.01, "neighbours_at_the_top_Å": "O 1.91, O 2.28, O 2.29, O 2.40, Si 2.53, C 2.54, Si 2.55, C 2.69", "next_site_eV": 0.04, "neighbours_there_Å": "O 1.78, O 2.12, O 2.15, C 2.26, O 2.39, Si 2.44", "guest_moves_Å": 2.4, "film's_largest_move_Å": 1.0, "lesser_sites_passed": 5}, {"top_eV": 2.23, "top_is": "the highest point of a pull or a band, as no saddle converged", "neighbours_at_the_top_Å": "O 2.08, O 2.14, O 2.17, C 2.21, Si 2.41, C 2.55, O 2.75", "next_site_eV": 1.98, "neighbours_there_Å": "O 1.78, C 2.03, O 2.23, Si 2.51", "guest_moves_Å": 4.3, "film's_largest_move_Å": 1.7, "lesser_sites_passed": 3}, {"top_eV": 3.75, "neighbours_at_the_top_Å": "O 1.74, O 1.84, O 2.43, Si 2.46, O 2.71", "next_site_eV": 2.2, "neighbours_there_Å": "O 1.79, O 1.80, O 1.91, Si 2.38, O 2.76", "guest_moves_Å": 3.4, "film's_largest_move_Å": 1.0, "lesser_sites_passed": 2}, {"top_eV": 2.37, "neighbours_at_the_top_Å": "O 1.97, O 2.12, O 2.17, O 2.22, O 2.63", "next_site_eV": 1.9, "neighbours_there_Å": "O 2.07, O 2.11, O 2.12, O 2.26, C 2.43, Si 2.44, O 2.74", "guest_moves_Å": 4.9, "film's_largest_move_Å": 1.2, "lesser_sites_passed": 5}, {"top_eV": 3.23, "neighbours_at_the_top_Å": "O 2.04, O 2.06, O 2.07, O 2.13, O 2.18, Si 2.32", "next_site_eV": 3.13, "neighbours_there_Å": "O 2.03, O 2.06, O 2.07, O 2.13, O 2.20, Si 2.33, O 2.39", "guest_moves_Å": 3.2, "film's_largest_move_Å": 0.5, "lesser_sites_passed": 2}, {"top_eV": 3.48, "neighbours_at_the_top_Å": "O 2.02, O 2.09, O 2.12, O 2.14, O 2.15, Si 2.36, O 2.61, O 2.73", "next_site_eV": 0.04, "neighbours_there_Å": "O 1.78, O 2.12, O 2.15, C 2.26, O 2.39, Si 2.44", "guest_moves_Å": 2.6, "film's_largest_move_Å": 1.5}], "film's_bonds_changed_at_the_end": {"made": {"Si–O": 1}}, "lasting_change_in_the_film_eV": 0.0}}, "cell 3": {"search": "7 paths that a learned potential proposed, 683 pulls (74 of them drawing together atoms of the film that had lost a bond) and 28 bands met 162 sites and 52 converged saddles, in 17,709 force calls, of which the last 7,387 gained little or nothing.", "barrier_eV": {"r²SCAN": 2.89, "r²SCAN+rVV10": 3.0, "PBEsol": 2.97, "HSE06": 3.03, "DD-PBE0": 3.15}, "r²SCAN": {"lowest_site": {"film's_bonds_changed": {"broken": {"Si–C": 2}}, "neighbours_Å": "O 2.16, O 2.21, C 2.23, C 2.31, O 2.86", "guest's_Bader_charge_e": 1.45, "cell's_moment_μB": 2.0, "guest's_Hirshfeld_moment_μB": 1.73, "highest_filled_level": {"over_the_film's_valence_edge_eV": 3.32, "share_on_the_guest": 0.8}, "lowest_empty_level": {"over_the_film's_valence_edge_eV": 4.5, "share_on_the_guest": 0.1}, "film's_strain_energy_eV": 3.55, "atoms_within_3.6_Å_of_the_guest_xyz": "O 1.59 -0.64 1.31; O -0.73 -1.98 0.66; C 0.17 2.16 0.55; C -2.31 0.00 -0.07; O -1.23 1.78 -1.86; Si -2.39 -1.67 0.52; Si -2.29 0.50 -1.81; O 1.73 -2.37 -0.74; Si -0.28 2.01 2.31; Si -1.10 2.83 -0.57; Si 2.14 -2.12 0.82; O 0.54 0.84 3.13; O -1.63 -0.70 -2.80; Si -2.87 1.28 1.13; O -1.85 1.52 2.41; Si 1.80 2.92 0.43; Si 1.86 -0.06 2.95"}, "highest_top": {"distance_from_the_lowest_site_Å": 9.8, "film's_bonds_changed_since_then": {"broken": {"Si–O": 2}, "made": {"Si–O": 1}}, "neighbours_Å": "O 2.00, O 2.08, O 2.26, O 2.42, O 2.44, Si 2.62", "guest's_Bader_charge_e": 1.61, "cell's_moment_μB": 2.0, "guest's_Hirshfeld_moment_μB": 1.52, "lowest_empty_level": {"over_the_film's_valence_edge_eV": 3.34, "share_on_the_guest": 0.52}, "film's_strain_energy_eV": 6.67, "atoms_within_3.6_Å_of_the_guest_xyz": "O 0.18 0.41 1.95; O 0.60 0.68 -1.87; O 1.66 -1.43 0.53; O 0.85 2.26 -0.12; O -0.33 -1.58 -1.83; Si -2.61 -0.04 0.23; O -2.48 -0.30 -1.40; Si 0.85 -0.75 -2.65; Si 1.64 1.94 -1.55; Si -0.37 1.77 2.42; O 2.21 -1.22 -1.98; Si -0.48 3.26 -0.05; Si -1.99 -1.73 -1.98; O -1.07 2.78 1.42; O -1.45 2.74 -1.19; Si 1.76 -1.95 2.11; Si 2.80 -1.90 -0.63; O 3.07 1.43 -1.09"}, "hops": [{"top_eV": 2.78, "neighbours_at_the_top_Å": "O 2.11, O 2.17, O 2.23, O 2.52, O 2.69", "next_site_eV": 1.7, "neighbours_there_Å": "O 2.01, O 2.17, O 2.24, O 2.29", "guest_moves_Å": 4.5, "film's_largest_move_Å": 1.5, "lesser_sites_passed": 3}, {"top_eV": 2.71, "neighbours_at_the_top_Å": "O 1.96, O 2.35, O 2.68, O 2.73", "next_site_eV": 1.9, "neighbours_there_Å": "O 1.97, O 2.15, O 2.22, O 2.64, O 2.73", "guest_moves_Å": 3.2, "film's_largest_move_Å": 0.5}, {"top_eV": 2.88, "neighbours_at_the_top_Å": "O 1.93, O 2.50, Si 2.70", "next_site_eV": 1.58, "neighbours_there_Å": "O 1.77, O 2.27, O 2.30, Si 2.54", "guest_moves_Å": 4.5, "film's_largest_move_Å": 1.9, "lesser_sites_passed": 3}, {"top_eV": 2.89, "neighbours_at_the_top_Å": "O 2.00, O 2.08, O 2.26, O 2.42, O 2.44, Si 2.62", "next_site_eV": 2.32, "neighbours_there_Å": "O 2.00, O 2.15, O 2.18, O 2.20, O 2.29", "guest_moves_Å": 3.0, "film's_largest_move_Å": 2.3, "lesser_sites_passed": 3}, {"top_eV": 2.8, "neighbours_at_the_top_Å": "O 2.07, O 2.09, O 2.10, O 2.48, O 2.51, O 2.76", "next_site_eV": 1.52, "neighbours_there_Å": "O 1.84, O 2.02, O 2.09, O 2.13, O 2.25, O 2.45, O 2.85", "guest_moves_Å": 1.7, "film's_largest_move_Å": 0.6, "lesser_sites_passed": 1}, {"top_eV": 2.75, "neighbours_at_the_top_Å": "O 2.04, O 2.08, O 2.13, O 2.25, O 2.57, C 2.88", "next_site_eV": 1.86, "neighbours_there_Å": "O 2.07, O 2.12, O 2.18, C 2.37, O 2.46, O 2.79", "guest_moves_Å": 1.8, "film's_largest_move_Å": 1.1}], "film's_bonds_changed_at_the_end": {"broken": {"Si–O": 2}, "made": {"Si–O": 2}}, "lasting_change_in_the_film_eV": -0.14}}}, "doubts": ["Some of these results are doubtful; see the notes after them."], "notes_on_the_results": {"doubts": ["At the highest top in cell 2, in HSE06, a hole lies in the film, or in a new bond between its anions.", "At the highest top in cell 2, in DD-PBE0, much of the spin lies in the film, away from the guest.", "At the highest top in cell 2, the state in r²SCAN, r²SCAN+rVV10, PBEsol, HSE06 and DD-PBE0 has opposite spins on different atoms, but the structure was found without spin.", "At the highest top in cell 2, the program questions the state or energy in HSE06 and DD-PBE0 (changed_orbitals).", "At the highest top in cell 2, the program questions the state or energy in HSE06 (gap_may_close).", "At the highest top in cell 2, the program questions the state or energy in DD-PBE0 (unconfirmed_state).", "In cell 2 the single points put the barrier far from the search's own, so an electronic state probably differs.", "At the highest top in cell 3, in PBEsol, an electron lies in the film, away from the guest.", "In cell 3 the guest leaves the film damaged, so a lower way probably exists, which may be a collective one."]}, "run_times": ["further relaxations at one charge, in r²SCAN at the searches' cutoff, in our DFT code, 3 runs (117 atoms): 137 to 154 s each on one H100.", "a stretch of the search for hops, in r²SCAN at the searches' cutoff, in our DFT code, 8 runs (117 atoms): 441 to 4,238 s each on one H100.", "searches for saddles and their ends with a learned potential, and not DFT, 6 runs (117 atoms): 210 to 670 s each on one shared H100.", "saddles from proposed paths, in r²SCAN at the searches' cutoff, in our DFT code, 3 runs (117 atoms): 312 to 793 s each on one H100.", "single points in r²SCAN, with the search for lower states, in our DFT code, 11 runs (116 to 117 atoms): 248 to 1,703 s each on 8 vCPUs (AMD EPYC 9755).", "single points in r²SCAN, then r²SCAN+rVV10, then PBEsol, with the search for lower states, in our DFT code, 8 runs (117 atoms): 249 to 1,081 s each on 8 vCPUs (AMD EPYC 9755).", "single points in HSE06, then DD-PBE0, with the search for lower states, in our DFT code, 8 runs (117 atoms): 38 to 167 s each on one H100.", "relaxations of the film with the guest taken out, in r²SCAN at the searches' cutoff, in our DFT code, 3 runs (116 atoms): 181 to 334 s each on 4 vCPUs (AMD EPYC 9755).", "bands that could complete a lower chain, in r²SCAN at the searches' cutoff, in our DFT code (117 atoms): 63 s on one H100."]}